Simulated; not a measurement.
{"series": "adsorption of a growth species, as the face changes (reaction: AlCH₃(g) → AlCH₃*; crystal: InN; cover: none)", "what_changes": "the face", "about": "These values are gathered from the members' own records, and the series may have further members that aren't given here. A pair of members is compared in the methods that have both. The methods disagree on it if two put it in opposite orders, each by more than any stated margin, and it's otherwise too close to tell if one is within that margin. Signs are counted likewise. A percentage is null where the mean size is within the margin. Agreement between methods doesn't show that they're right.", "quantities": [{"quantity": "the adsorption energy, in eV", "methods_and_checks": ["Plane-wave PAW DFT on slabs in the DFT code, with no zero-point terms. A learned potential proposed the structures, r²SCAN+rVV10 converged them, and any other method is a single point on those. This sort of step hasn't been checked against measurements. Where 17 of our saddles' energies from the gas were set against experiments, mostly for small molecules on silicon and metals, r²SCAN+rVV10 was off by 0.38 eV on average (70% of their mean size), and too low in 16. On the same structures the error was 0.30 eV (55%) in rev-vdW-DF2, 0.28 eV (51%) in RPBE. RPBE has no dispersion term, so can put a state that dispersion binds, as it does a large adsorbed molecule, far too high. The methods' agreement is therefore also counted without it."], "members": [{"member": "(000-1)-2×2 with metal adatoms", "note": "Its own record lists a doubt. It opens a bond of the surface's as it binds.", "r²SCAN+rVV10": -5.99, "HSE06-D3(BJ)": -6.18, "rev-vdW-DF2": -5.53, "RPBE": -5.07}, {"member": "(0001)-2×2 with metal adatoms", "note": "On a finer k-mesh, r²SCAN+rVV10 gives -2.93 eV. The program warned of one of its states in HSE06-D3(BJ).", "r²SCAN+rVV10": -3.01, "HSE06-D3(BJ)": -3.02, "rev-vdW-DF2": -2.75, "RPBE": -2.42}, {"member": "(10-10)", "note": "Its own record lists a doubt. It opens a bond of the surface's as it binds.", "r²SCAN+rVV10": -4.48, "HSE06-D3(BJ)": -4.37, "rev-vdW-DF2": -4.2, "RPBE": -3.86}, {"member": "(11-20)", "r²SCAN+rVV10": -3.57, "HSE06-D3(BJ)": -3.52, "rev-vdW-DF2": -3.15, "RPBE": -2.52}], "agreement": {"margin": 0.03, "all methods but RPBE": {"on_each_member's_sign": {"agree": 4, "disagree": 0}, "on_each_pair's_order": {"agree": 6, "disagree": 0}}, "all methods": {"on_each_member's_sign": {"agree": 4, "disagree": 0}, "on_each_pair's_order": {"agree": 6, "disagree": 0}}, "HSE06-D3(BJ) against r²SCAN+rVV10": {"on_each_member's_sign": {"agree": 4, "disagree": 0}, "on_each_pair's_order": {"agree": 6, "disagree": 0}, "mean_difference": -0.01, "mean_absolute_difference_as_percent_of_the_mean_size": 2.1, "mean_absolute_difference_in_changes_between_members_as_percent_of_their_mean_size": 9.7}, "rev-vdW-DF2 against r²SCAN+rVV10": {"on_each_member's_sign": {"agree": 4, "disagree": 0}, "on_each_pair's_order": {"agree": 6, "disagree": 0}, "mean_difference": 0.355, "mean_absolute_difference_as_percent_of_the_mean_size": 8.3, "mean_absolute_difference_in_changes_between_members_as_percent_of_their_mean_size": 7.5}, "RPBE against r²SCAN+rVV10": {"on_each_member's_sign": {"agree": 4, "disagree": 0}, "on_each_pair's_order": {"agree": 6, "disagree": 0}, "mean_difference": 0.795, "mean_absolute_difference_as_percent_of_the_mean_size": 18.7, "mean_absolute_difference_in_changes_between_members_as_percent_of_their_mean_size": 17.1}}}]}